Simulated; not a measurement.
{"formula": "V2Si2O7", "space_group": "Fd-3m", "property": "magnetic ground state among collinear orders", "method": {"name": "r²SCAN+U (U = 1 eV on V)", "program": "dft", "known_error": "On oxides and halides with a U in our tests, it told rightly whether a magnet has a net moment or is an antiferromagnet in 158 of 184, missed measured ordered moments by 0.3 μB on average, and gave an order to 10 of 11 that really have none. Its competing phases and elements may have used one too. Put on one zero, their energies agreed within 0.13 meV per atom in nine of ten, but about one magnetic run in fifty ended in another state."}, "notes": ["The moments are spins alone, and a site's is that within a sphere whose radius is about 0.4 of its atom's shortest bond.", "A label such as O1 counts that element's sites, in the structure's order.", "In our tests on oxides, the gap in r²SCAN with a U missed measured ones by 0.5 eV on average, and was about as often too wide as too narrow."], "caution": "Some of these results are doubtful; see the notes after them.", "structure": {"origin_choice": 2, "cell": {"a": 9.124}, "sites": [["V", "16c", 0, 0, 0], ["Si", "16d", 0.5, 0.5, 0.5], ["O", "8a", 0.125, 0.125, 0.125], ["O", "48f", 0.4226, 0.125, 0.125]], "relaxed_in": "r²SCAN+U (U = 1 eV on V)", "starting_structure": "a calculated one from the Alexandria database"}, "values": {"magnetic_order": "ferromagnetic", "kind_of_order_is_decided_in_this_method": true, "net_moment_μB_per_formula_unit": 4.0, "magnetisation_T": 0.49, "site_moments_μB": {"V": 1.58, "O1": 0.05}, "list_of_orders": [{"order": "parallel spins", "energy_meV_per_magnetic_atom": 0}, {"order": "spins opposed in 1/4 of the V–V pairs at 3.23 Å and half at 5.59 Å", "energy_meV_per_magnetic_atom": 2.0}, {"order": "spins opposed in 1/3 of the V–V pairs at 3.23 Å and 2/3 at 5.59 Å", "energy_meV_per_magnetic_atom": 2.8}, {"order": "spins opposed in half of the V–V pairs at 3.23 Å and half at 5.59 Å", "energy_meV_per_magnetic_atom": 5.5}]}, "ground_state": {"method": "r²SCAN+U", "program": "dft", "energy_above_hull_meV_per_atom": 75}, "notes_on_the_results": {"notes": ["By their coarse meshes of k-points, the list's energies can be several meV off.", "Another structure of this formula, one from the Materials Project in space group P-1, lies 30 meV per atom below the crystal.", "This is the lowest state found from seven collinear starts. The list's distances and energies, per V, are from rougher runs with fewer k-points, on the structure relaxed from parallel spins. With the two compared states relaxed and with the full k-points, the best other state lies 1.6 meV per V higher. The list leaves out further states, from +7.3 up.", "The electrons with a U may settle in several states, and this is the lowest that a search found in this cell."]}}